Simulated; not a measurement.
{"formula": "CsNa2MnO4", "space_group": "I-42m", "property": "magnetocrystalline anisotropy and orbital moments", "method": {"name": "r²SCAN with spin–orbit coupling, in the projected form, by second variation", "program": "dft", "known_error": "Our tests hardly cover such a crystal, and so don't give its error. r²SCAN has no unique form for spins that can tilt. On 60 random magnets with small cells, in the DFT code but with older PAW data and coarser k-meshes, the spin–orbit part in its multicollinear form, which we trust less, differed from the projected form's by a median of 21%, and had the other sign for 6. In the projected form, second variation came within 10% of self-consistent runs for 56 of the 58 of those that had both."}, "notes": ["These values belong to the calculated collinear order, which may well not be the real one, and another order would have others.", "In the calculated order, spins are opposed in half of the Mn–Mn pairs at 5.65 Å and in all at 5.86 Å. The real crystal's pattern can be another.", "The anisotropy is for 0 K, and includes the dipolar energy. We haven't tested the orbital moments against measurements.", "The remaining notes are on the crystal's structure and ground state.", "In our tests on oxides, the gap in r²SCAN with a U missed measured ones by 0.5 eV on average, and was about as often too wide as too narrow.", "r²SCAN+U can choose the wrong magnetic order, or give one to a crystal that really has none."], "caution": "Some of these results are doubtful; see the notes after them.", "structure": {"cell": {"a": 5.861, "c": 7.684}, "sites": [["Cs", "2a", 0, 0, 0], ["Na", "4d", 0, 0.5, 0.25], ["Mn", "2b", 0, 0, 0.5], ["O", "8i", 0.1662, 0.1662, 0.3708]], "relaxed_in": "r²SCAN+U (U = 1.7 eV on Mn)", "starting_structure": "a calculated one, made by putting other elements into a structure from the Materials Project or the Crystallography Open Database and relaxing it with the learned potential PET-OMat"}, "values": {"anisotropy_constant_MJ_per_m3": -0.011, "anisotropy_energy_meV_per_magnetic_atom": -0.0091, "easy_plane_at_right_angles_to": "c", "direction_is_clear_of_the_known_error": false, "orbital_moments_μB": {"spins along c": {"Mn": -0.02}, "spins along [110]": {"Mn": -0.021}}}, "ground_state": {"method": "r²SCAN+U", "program": "dft", "energy_above_hull_meV_per_atom": 30, "magnetic_order": "antiferromagnetic"}, "notes_on_the_results": {"notes": ["These values may be far off, even in sign, since it is an insulator whose Mn has 2 of one spin's d orbitals, and none of the other's, over 80% full.", "Spin–orbit coupling is added to the collinear state by second variation. In r²SCAN the spin moments within atomic spheres are Mn ±1.48, O ±0.05 μB. This calculation leaves out the U, so its moments and gap differ from the ground state's. Without spin–orbit coupling, and on a rough k-mesh, the gap is about 2.0 eV.", "The spins come out lying in the plane at right angles to c. Along c they cost 0.0091 meV per magnetic atom more, so K = −0.0111 MJ/m³. K is less than semilocal functionals usually miss by in an insulator, so which direction is easier isn't settled. The order has less symmetry than the crystal, and this is for the domain whose spins are reversed by the shortest step along [1 −1 1] and kept by that along [111].", "In meV per magnetic atom, the energy along [110] less that along c is made of −0.0087 from spin–orbit coupling in second variation and −0.0004 from the dipolar fields between the atoms (without a sample's shape). Half the change in each element's spin–orbit energy is Cs −0.0021, Na +0.0001, Mn −0.0086, O +0.0019. That splits what two elements cause together equally between them, and would add up to the first part if second order were exact.", "Orbital moments are means over a site's atoms, projected on orthogonalised (Löwdin) atomic orbitals, in second variation, and positive where parallel to the atom's spin.", "The dipolar part is summed over the spin density of the run without spin–orbit coupling. It leaves out each atom's field on itself, taking an atom to be all the points that lie nearest to it. With touching spheres as the atoms, it would be −0.0012 meV per magnetic atom, in place of −0.0004.", "In its projected form, r²SCAN sees the spin density only along the direction that is being tested, so a tilt of the spins away from that direction has no exchange field.", "The finest k-mesh has 256 points, with a smearing of 0.05 eV. The directions are compared by their free energies at that smearing. The PAW data and the cutoff, of 594 eV, are the defaults of the DFT code."]}, "run_times": {"this_property": ["r²SCAN single point (16 atoms, 32 k-points, spin-polarised): 12 s on 4 vCPUs (Intel Xeon).", "NumPy and SciPy, dipolar sum over the spin density: 8 s on 4 vCPUs (Intel Xeon).", "r²SCAN single point with force-theorem magnetic anisotropy, continued from the converged state, 2 runs (16 atoms, 32 k-points, spin-polarised): 45 s and 2.3 min (256-point k-mesh for the non-self-consistent bands) on 4 vCPUs (Intel Xeon).", "Together these used 14 vCPU-minutes."]}}